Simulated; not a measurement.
{"guest": "Zn", "face": "NiAl(110)", "about": "Zn in place of Al, from the face inwards. That bears on whether it gathers at the face of a growing film of NiAl, or is buried in it. The face was cut from the crystal with a = 2.88 Å, with Al and Ni outermost.", "method": "Plane-wave PAW DFT in VASP 6.6.1, with its usual datasets at 450 eV. rev-vdW-DF2 made the structures, from the proposals of the learned potential PET-MAD. RPBE, BEEF-vdW and r²SCAN+rVV10 are single points on those, with all lengths scaled to each one's own lattice. The face is an ideal one, in a small cell with no other defect, and energies are electronic unless they say otherwise. The slab is Al36Ni36, 10.3 Å thick with its lowest 24 atoms held, in a cell of 0.70 nm² by 23.7 Å. Its k-mesh is 3×3 for structures and 4×4 shifted for energies, which are extrapolated from a Gaussian smearing of 0.2 eV, and have a dipole correction. The slab's runs have no spin, and each state was tested for a magnet from one start in rev-vdW-DF2. Against rev-vdW-DF2's, lengths are +1.3% in RPBE, +0.7% in BEEF-vdW, -0.7% in r²SCAN+rVV10. The guest is counted from solid Zn, and the atom that it replaces from solid Al, which needn't be in equilibrium with this compound.", "search": "One Al atom was replaced in each of 3 of its planes. At each site, PET-MAD relaxed 32 starts up to 1.5 Å off the site, and DFT the lowest one or two that stayed within 2.4 Å of it and left the other atoms on theirs. Any structure in which whole planes of the film had slid was set aside, even if lower, since these values are for the unfaulted film. The guest may be lower between the atoms, on top of the face, or where a neighbour has filled the site, none of which is sought here, and nor is any barrier.", "known_errors": ["Our check against measurements, mostly quoted ones, had only lone atoms in pure metals, with no halogen and only two on a lattice site. It added the interstitials' zero-point energies. For the deepest H's energy against the enthalpy of solution in the bulk, in 14 cases (H), rev-vdW-DF2 was off by a mean 0.11 eV (24% of their mean size), and by 21% in the changes between them, which met our mark. The first figure is 42% in RPBE, 52% in BEEF-vdW and 23% in r²SCAN+rVV10. For the face's state against the deepest, beside the enthalpy of segregation, in 15 cases (C, S, Si and H), rev-vdW-DF2 was off by a mean 0.29 eV (23% of their mean size), and by 56% in the changes between them, which missed our mark. The first figure is 25% in RPBE, 25% in BEEF-vdW and 30% in r²SCAN+rVV10. Those on a lattice site were off by 0.70 eV (50%) and 0.75 eV (79%), against measurements that we had marked beforehand as weak.", "In random samples, the differences between a case's states and tops moved by a mean 0.01 eV (1% of their mean size) and at most 0.10 eV, in 174 cases, with two more k-points each way in rev-vdW-DF2. Lone atoms' formation energies then moved by a mean 0.01 eV (1% of their mean size) and at most 0.14 eV, in 171 cases. The Bader charges' grid wasn't tested.", "Our DFT code, a second code with its own datasets, differed on the energies between states and tops by a mean 0.02 eV (1% of their mean size) and at most 0.14 eV, in 122 cases, and in r²SCAN+rVV10 by a mean 0.02 eV (1% of their mean size) and at most 0.15 eV, in 122 cases. It didn't repeat the formation energies.", "On lattice sites, a larger slab moved those differences in rev-vdW-DF2 by a mean 0.11 eV (13% of their mean size) and at most 0.53 eV, in 18 cases, and the formation energies by a mean 0.09 eV (5% of their mean size) and at most 0.59 eV, in 20 cases.", "Between the atoms, a larger slab moved those differences in rev-vdW-DF2 by a mean 0.08 eV (4% of their mean size) and at most 0.37 eV, in 9 cases, and the formation energies by a mean 0.05 eV (4% of their mean size) and at most 0.20 eV, in 9 cases.", "With three times the starts, on the same potential, 1 of 119 states and 1 of 15 tops were new or over 0.05 eV lower."], "sites": [{"site_under_the_outermost_atoms_Å": 0.0, "the_guest_lies": "in the site", "formation_energy_eV": {"rev-vdW-DF2": 0.67, "RPBE": 0.59, "BEEF-vdW": 0.57, "r²SCAN+rVV10": 0.76, "range": "0.19 eV, 29% of their mean size", "signs": "agree"}, "energy_over_that_at_4.2_Å_eV": {"rev-vdW-DF2": -0.1, "RPBE": -0.18, "BEEF-vdW": -0.22, "r²SCAN+rVV10": -0.06, "range": "0.16 eV, 114% of their mean size", "signs": "agree"}, "in_rev-vdW-DF2": {"move_off_the_site_Å": 0.03, "height_over_the_clean_face's_outermost_atoms_Å": 0.03, "nearest_neighbours_Å": {"Ni": [2.54, 2.54, 2.54, 2.54, 2.62, 2.62], "Al": [2.87, 2.87, 2.95, 2.95]}, "bader_charge_e": 0.13, "largest_move_of_a_film_atom_Å": 0.04, "it_and_its_neighbours_Å": "Zn 0.00 0.00 0.03; Ni -2.43 0.70 -0.20; Ni 1.45 2.07 -0.20; Ni -1.45 -2.07 -0.20; Ni 2.43 -0.70 -0.20; Ni -0.48 1.36 -2.15; Ni 0.48 -1.36 -2.15; Al 0.96 -2.71 -0.01; Al -0.96 2.71 -0.01; Al -1.92 -0.68 -2.11; Al 1.92 0.68 -2.11"}}, {"site_under_the_outermost_atoms_Å": 2.1, "the_guest_lies": "in the site", "formation_energy_eV": {"rev-vdW-DF2": 0.88, "RPBE": 0.88, "BEEF-vdW": 0.89, "r²SCAN+rVV10": 0.93, "range": "0.05 eV, 6% of their mean size", "signs": "agree"}, "energy_over_that_at_4.2_Å_eV": {"rev-vdW-DF2": 0.1, "RPBE": 0.1, "BEEF-vdW": 0.1, "r²SCAN+rVV10": 0.11, "range": "0.01 eV, 10% of their mean size", "signs": "agree"}, "in_rev-vdW-DF2": {"move_off_the_site_Å": 0.03, "height_over_the_clean_face's_outermost_atoms_Å": -2.16, "nearest_neighbours_Å": {"Ni": [2.44, 2.44, 2.5, 2.5, 2.51, 2.51, 2.52, 2.52], "Al": [2.84, 2.85, 2.87, 2.87, 2.95, 2.95]}, "bader_charge_e": 0.13, "largest_move_of_a_film_atom_Å": 0.04, "it_and_its_neighbours_Å": "Zn 0.00 0.00 -2.16; Ni 0.48 -1.37 -0.19; Ni -0.48 1.37 -0.19; Ni -0.49 1.38 -4.19; Ni 0.49 -1.38 -4.19; Ni -2.42 0.69 -2.15; Ni 2.42 -0.68 -2.15; Ni 1.45 2.06 -2.15; Ni -1.45 -2.06 -2.15; Al -1.91 -0.67 -4.16; Al 1.91 0.67 -4.16; Al 0.96 -2.70 -2.13; Al -0.96 2.71 -2.13; Al 1.91 0.68 -0.02; Al -1.91 -0.68 -0.02"}}, {"site_under_the_outermost_atoms_Å": 4.2, "the_guest_lies": "in the site", "formation_energy_eV": {"rev-vdW-DF2": 0.77, "RPBE": 0.77, "BEEF-vdW": 0.79, "r²SCAN+rVV10": 0.82, "range": "0.05 eV, 6% of their mean size", "signs": "agree"}, "in_rev-vdW-DF2": {"move_off_the_site_Å": 0.0, "height_over_the_clean_face's_outermost_atoms_Å": -4.17, "nearest_neighbours_Å": {"Ni": [2.51, 2.51, 2.52, 2.52, 2.52, 2.52, 2.52, 2.52], "Al": [2.86, 2.86, 2.86, 2.87, 2.87, 2.87]}, "bader_charge_e": 0.12, "largest_move_of_a_film_atom_Å": 0.03, "it_and_its_neighbours_Å": "Zn 0.00 0.00 -4.17; Ni 0.49 -1.38 -2.13; Ni -0.49 1.38 -2.13; Ni -2.42 0.69 -4.16; Ni -0.49 1.38 -6.23; Ni 0.49 -1.38 -6.23; Ni 2.42 -0.69 -4.16; Ni -1.45 -2.06 -4.16; Ni 1.45 2.06 -4.16; Al -1.91 -0.67 -6.19; Al 1.91 0.67 -6.19; Al -0.95 2.70 -4.17; Al 0.95 -2.70 -4.17; Al 1.91 0.67 -2.13; Al -1.91 -0.67 -2.13"}}], "run_times": ["rev-vdW-DF2 single points on a crystal at several volumes in VASP, 3 runs (1 to 2 atoms): 364 to 471 s each on 16 vCPUs (AMD EPYC).", "RPBE single points on a crystal at several volumes in VASP, 3 runs (1 to 2 atoms): 19 to 47 s each on 16 vCPUs (AMD EPYC).", "BEEF-vdW single points on a crystal at several volumes in VASP, 3 runs (1 to 2 atoms): 263 to 385 s each on 16 vCPUs (AMD EPYC, Intel Xeon).", "r²SCAN+rVV10 single points on a crystal at several volumes in VASP, 3 runs (1 to 2 atoms): 86 to 166 s each on 16 vCPUs (AMD EPYC).", "a search with the learned potential PET-MAD, 4 runs (72 atoms): 44 to 54 s each on 16 vCPUs (AMD EPYC).", "rev-vdW-DF2 relaxation of a slab in VASP, with the learned potential PET-MAD choosing the steps, 5 runs (72 atoms): 596 to 826 s each on 16 vCPUs (AMD EPYC, Intel Xeon).", "rev-vdW-DF2 single point on a slab in VASP, with Bader's charges by critic2, 4 runs (72 atoms): 453 to 622 s each on 16 vCPUs (AMD EPYC, Intel Xeon).", "RPBE, BEEF-vdW and r²SCAN+rVV10 single points on a slab in VASP, 4 runs (72 atoms): 3,930 to 5,243 s each on 16 vCPUs (AMD EPYC).", "rev-vdW-DF2 test for spin in VASP, 4 runs (72 atoms): 1,270 to 2,604 s each on 16 vCPUs (AMD EPYC)."]}